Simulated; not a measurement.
{"formula": "Cu2CdSiSe4", "space_group": "I-42m", "property": "electric field gradients and quadrupole couplings", "method": {"name": "r²SCAN", "program": "dft", "known_error": "In our tests on 74 crystals, 83 quadrupole couplings of various elements lay typically 10% from the measured ones, and within 25% four times in five, though small ones can be far off."}, "notes": ["The gradients are for atoms at rest. Vzz is the tensor's principal value of largest size. A coupling is the size of eQVzz/h, for the isotope's tabulated quadrupole moment Q (Stone, IAEA, INDC(NDS)-0833, 2021).", "The remaining notes are on the crystal's structure and ground state.", "r²SCAN puts Cu's and Ag's filled d levels too high, so such a compound's gap is typically 0.6 to 1.1 eV too narrow, and can close."], "structure": {"cell": {"a": 5.733, "c": 10.897}, "sites": [["Cu", "4d", 0, 0.5, 0.25], ["Cd", "2a", 0, 0, 0], ["Si", "2b", 0, 0, 0.5], ["Se", "8i", 0.2229, 0.2229, 0.3687]], "relaxed_in": "r²SCAN", "starting_structure": "a calculated one from the Alexandria database"}, "values": {"sites": {"Cu": {"Vzz_1e21_V_per_m2": -0.57, "asymmetry": 0.0, "Vzz_axis": "along c", "isotope": "63Cu", "quadrupole_coupling_size_MHz": 3.01, "highest_NQR_line_MHz": 1.51}, "Cd": {"Vzz_1e21_V_per_m2": 6.36, "asymmetry": 0.0}, "Si": {"Vzz_1e21_V_per_m2": -0.21, "asymmetry": 0.0}, "Se": {"Vzz_1e21_V_per_m2": 22.9, "asymmetry": 0.29}}}, "ground_state": {"method": "r²SCAN", "program": "dft", "energy_above_hull_meV_per_atom": 0, "magnetic_order": "none"}, "notes_on_the_results": {"notes": ["By Löwdin's projections, Cu's d orbitals hold 9.84 electrons, and dxy + dx²−y² − (dxz + dyz)/2 − dz² is −0.02, with z along the axis of Vzz. These counts move charge from anions to cations, so they compare only between sites with like neighbours, and to about 0.03 electron. A positive imbalance makes Vzz more positive, but uneven p orbitals, which aren't counted, often outweigh it."]}, "run_times": {"this_property": ["r²SCAN single point with electric field gradients (8 atoms, 200 k-points): 12 s on 4 vCPUs (AMD EPYC).", "r²SCAN single point (8 atoms, 200 k-points): 17 s on 4 vCPUs (AMD EPYC).", "Together these used 1.9 vCPU-minutes."]}}